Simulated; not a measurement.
{"series": "Guests making the same hops into vacancies of amorphous Ru₅₀Ti₅₀, in which only the guest changes", "guest": "Sb", "host": "amorphous Ru₅₀Ti₅₀", "what": "One Sb atom on a site of Ru or Ti, hopping into a vacancy of that site's element beside it. A real glass needn't diffuse by vacancies, which can close up, above all when it's warm.", "method": "Plane-wave PAW DFT in our DFT code, in neutral cells at the host's own lattice, with a Gaussian smearing of 0.1 eV and no vibrational terms. r²SCAN relaxed the atoms to about 0.025 eV/Å, and ran climbing-image elastic bands to 0.06, at the one k-point (¼, ¼, ¼) and without the program's default test that a top has only one unstable direction. Its energies are single points with a search for lower electronic states, on a shifted 2×2×2 mesh, with a smooth cutoff centred on 510 eV, and are extrapolated to no smearing. PBEsol and RPBE have the same structures, scaled to the host's volume in that functional, with no relaxation or search of their own, so a very low barrier can come out negative. They start from r²SCAN's state, or for a foreign guest from V to Ni afresh, with a moment on it.", "search": "The learned potential PET-MAD-S 1.6 tried 24 random vacancies, each with up to three of its nearest like atoms. 20 stayed open at both ends of a hop with a barrier, and each took its easiest such hop. r²SCAN ran 12 of them for the host's own atom, and these are among those that it confirmed. So they aren't a fair sample of all its sites, and probably favour that atom over a guest. A guest starts from that atom's band. The potential also relaxed three bowed paths for it, and r²SCAN ran the lowest that went another way, if that was about as low. Other neighbours' hops, and the vacancy's way back round the guest, weren't tried.", "definitions": "The substitution energy is that of exchanging a host atom for the guest, with both elements as reservoirs. It and the binding count from any lower state to which the host relaxed once its atom was put back (host_settled_by_eV). A vacancy's formation energy is against its own element too. The binding is positive where the guest makes the vacancy cheaper to form. The barrier is the path's top over its start. The activation over the host's own atom is the guest's barrier, less that atom's on the same hop and less the binding. An element's reference is its crystal, relaxed in each functional: rhombohedral Sb; hexagonal close-packed Ru; hexagonal close-packed Ti. A rate is (kT/h) exp(−barrier/kT), with that prefactor assumed, for a guest that is already at the start. It ignores the hop back, and so is no rate of diffusion. Neighbours lie within 0.45 Å of the sum of the two covalent radii. Charges and volumes are Bader's, and are null where the program warned of unstable basins at or beside the guest, and for Be, whose charges proved erratic. Moments are Hirshfeld's, and in a host that is otherwise no magnet a small one on the cell alone may be an artefact. atoms_near lists those within 3.6 Å of the guest, by their x, y and z from it in Å. band is at the one k-point, and gives each image's distance of the guest from its start in Å, and its energy in eV. Of the other bands, an unfinished one was usually stopped as too high, so its top is no saddle, and one to no well ends under 0.05 eV below its top. band's_warnings are the program's own codes. estimated_change_at_a_relaxed_volume_eV comes from the pressures and the bulk modulus, and isn't included in any value.", "lab_check": "This missed its check. In 14 cases in glasses of metals alone, changes between guests in the main method's mean activation over the host's own atom were set against those in measured activation energies of diffusion (Hahn et al., 1987; Dörner and Mehrer, 1991; Sharma et al., 1994; Faupel et al., 2003). They were off by a mean of 0.28 eV, or 99% of their measured size, and 3 of the 6 over 0.3 eV had the right sign. No barrier, binding, substitution energy or vacancy's energy was checked by itself.", "known_errors": "Sites differ, and one guest's barriers in one host scatter by a median 60% of their mean. A missed path leaves a barrier too high. Twice as many bowed paths from another seed moved 48 barriers by a mean of 0.000 eV (0.0% of their mean size). Going from the one k-point to the mesh moved 1309 barriers of voids and vacancies by a mean of 0.05 eV (5% of their mean size), and a 3×3×3 mesh then moved 16 voids' barriers by a mean of 0.02 eV (1% of their mean size). VASP's r²SCAN, on the same structures, differed from 23 barriers by a mean of 0.005 eV (0.5% of their mean size). The test of a top's order left 13 voids' barriers unchanged, 12 of them in metallic glasses. Three more, in trial cells of nitrides, gave no comparison, as the repeat found a lower start. No larger cell was tried.", "the_host": {"cells": "3 periodic cells with no surface, chosen from four or five for a low energy and no strong Bragg peak, though so small a cell can be partly ordered or demixed. Learned potentials quenched them from the melt (NEP89, under 1 GPa, at about 100 K/ps; PET-MAD-S 1.6 at about 100 and 2000 K/ps). The learned PET-MAD-S 1.6 annealed each briefly and kept whichever of 510 or more local disturbances, swaps of unlike atoms among them, lowered it, and r²SCAN relaxed it to about zero stress. Such a glass can still settle further, and a deposited film can be more porous, less pure or crystalline.", "atoms_in_a_cell": {"Ru": 50, "Ti": 50}, "in_r²SCAN_without_spin": {"density_g_cm3": 8.17, "one_cell's_rough_bulk_modulus_GPa": 200, "states_at_the_Fermi_level_per_eV_and_atom": 0.7, "mean_Bader_charges_e": {"Ru": -1.29, "Ti": 1.29}}}, "over_the_hops": {"on_Ru_sites": {"substitution_energy_eV": {"count": 3, "mean": {"r²SCAN": 0.13, "PBEsol": -0.01, "RPBE": 0.17}, "r²SCAN's_range": [-0.39, 0.42], "r²SCAN's_standard_error": 0.26, "methods'_agreement_beyond_0.05_eV": {"on_each_member's_sign": {"agree": 3, "disagree": 0}, "on_each_pair's_order": {"agree": 3, "disagree": 0}}}, "binding_to_the_vacancy_eV": {"count": 3, "mean": {"r²SCAN": 0.42, "PBEsol": 0.4, "RPBE": 0.36}, "r²SCAN's_range": [0.08, 1.0], "r²SCAN's_standard_error": 0.29, "methods'_agreement_beyond_0.05_eV": {"on_each_member's_sign": {"agree": 3, "disagree": 0}, "on_each_pair's_order": {"agree": 2, "disagree": 0, "too_close_to_tell": 1}}}, "barrier_eV": {"count": 3, "mean": {"r²SCAN": 0.49, "PBEsol": 0.42, "RPBE": 0.4}, "r²SCAN's_range": [0.29, 0.8], "r²SCAN's_standard_error": 0.16, "methods'_agreement_beyond_0.05_eV": {"on_each_member's_sign": {"agree": 3, "disagree": 0}, "on_each_pair's_order": {"agree": 2, "disagree": 1}}}, "activation_over_the_host's_own_atom_eV": {"count": 3, "mean": {"r²SCAN": -0.65, "PBEsol": -0.67, "RPBE": -0.63}, "r²SCAN's_range": [-0.9], "r²SCAN's_standard_error": 0.12, "methods'_agreement_beyond_0.05_eV": {"on_each_member's_sign": {"agree": 3, "disagree": 0}, "on_each_pair's_order": {"agree": 2, "disagree": 0, "too_close_to_tell": 1}}}}, "on_Ti_sites": {"substitution_energy_eV": {"count": 1, "mean": {"r²SCAN": 0.62, "PBEsol": 0.5, "RPBE": 0.64}, "methods'_agreement_beyond_0.05_eV": {"on_each_member's_sign": {"agree": 1, "disagree": 0}}}, "binding_to_the_vacancy_eV": {"count": 1, "mean": {"r²SCAN": 0.39, "PBEsol": 0.33, "RPBE": 0.33}, "methods'_agreement_beyond_0.05_eV": {"on_each_member's_sign": {"agree": 1, "disagree": 0}}}, "barrier_eV": {"count": 1, "mean": {"r²SCAN": 0.8, "PBEsol": 0.74, "RPBE": 0.65}, "methods'_agreement_beyond_0.05_eV": {"on_each_member's_sign": {"agree": 1, "disagree": 0}}}, "activation_over_the_host's_own_atom_eV": {"count": 1, "mean": {"PBEsol": -0.53, "RPBE": -0.6}, "methods'_agreement_beyond_0.05_eV": {"on_each_member's_sign": {"agree": 1, "disagree": 0}}}}}, "hops": [{"hop": 1, "cell": 1, "between_sites_of": "Ru", "barrier_eV": {"r²SCAN": 0.8, "PBEsol": 0.8, "RPBE": 0.7}, "end_over_start_eV": {"r²SCAN": 0.71, "PBEsol": 0.77, "RPBE": 0.67}, "substitution_energy_eV": {"r²SCAN": 0.36, "PBEsol": 0.18, "RPBE": 0.35}, "binding_to_the_vacancy_eV": {"r²SCAN": 1.0, "PBEsol": 0.91, "RPBE": 0.83}, "activation_over_the_host's_own_atom_eV": {"r²SCAN": -0.9, "PBEsol": -0.84, "RPBE": -0.8}, "barrier_of_the_host's_own_atom_eV": {"r²SCAN": 0.7, "RPBE": 0.68}, "vacancy's_formation_energy_with_no_guest_eV": {"r²SCAN": 1.43, "PBEsol": 1.34, "RPBE": 1.22}, "log10_of_the_hop's_rate_per_s": {"100 °C": {"r²SCAN": 2.0, "PBEsol": 2.1, "RPBE": 3.5, "spread": 1.5}, "400 °C": {"r²SCAN": 7.1, "PBEsol": 7.2, "RPBE": 7.9, "spread": 0.8}}, "in_r²SCAN": {"with_no_vacancy": {"distance_from_the_site_Å": 0.4, "neighbours": {"Ru": {"count": 3, "shortest_Å": 2.56, "mean_Å": 2.69}, "Ti": {"count": 8, "shortest_Å": 2.66, "mean_Å": 2.88}}, "charge_e": -0.98, "volume_Å³": 23.4, "moment_μB": 0.0}, "at_the_start": {"neighbours": {"Ru": {"count": 2, "shortest_Å": 2.68, "mean_Å": 2.7}, "Ti": {"count": 9, "shortest_Å": 2.76, "mean_Å": 2.95}}, "charge_e": -1.23, "volume_Å³": 26.8, "moment_μB": 0.0, "atoms_near": "Ru 1.61 -2.10 -0.45; Ru 2.60 0.61 0.57; Ti -2.46 -1.00 -0.75; Ti 0.49 1.67 2.20; Ti -1.87 -0.38 2.15; Ti -0.85 1.31 -2.47; Ti 2.14 0.12 -2.00; Ti -0.17 -1.71 -2.39; Ti 0.61 2.92 -0.31; Ti -2.39 1.94 0.60; Ti -0.57 -3.05 0.48"}, "at_the_top": {"neighbours": {"Ru": {"count": 4, "shortest_Å": 2.54, "mean_Å": 2.87}, "Ti": {"count": 5, "shortest_Å": 2.67, "mean_Å": 2.92}}, "charge_e": -0.75, "volume_Å³": 25.5, "moment_μB": 0.0, "atoms_near": "Ru 1.30 -1.60 -1.48; Ru 2.39 1.11 -0.35; Ti 0.19 2.25 1.42; Ti -2.28 0.26 1.39; Ti -0.82 -2.77 -0.46; Ti -2.54 -0.48 -1.49; Ru 2.12 0.16 2.31; Ru 0.90 -2.44 1.79; Ti 2.96 -1.36 0.66; Ti -0.14 -0.70 3.38; Ti 1.92 0.59 -2.89; Ru -1.97 -2.05 2.13; Ti 0.40 3.36 -1.15"}, "moving_most_across_the_top": "the guest", "at_the_end": {"neighbours": {"Ru": {"count": 5, "shortest_Å": 2.56, "mean_Å": 2.79}, "Ti": {"count": 6, "shortest_Å": 2.7, "mean_Å": 2.9}}, "charge_e": -0.63, "volume_Å³": 23.4, "moment_μB": 0.0}, "jump_Å": 1.63, "neighbours_left_behind": 5, "other_atoms_that_moved_over_1_Å": [], "band": [[0.0, 0.0], [0.3, 0.17], [0.6, 0.56], [1.0, 0.81], [1.3, 0.74], [1.5, 0.67], [1.6, 0.63]], "moved_with_spin": false, "rise_in_the_cell's_pressure_from_start_to_top_GPa": 0.44, "estimated_change_at_a_relaxed_volume_eV": {"barrier": 0.0}}}, {"hop": 2, "cell": 1, "between_sites_of": "Ru", "doubts": ["Some of these results are doubtful; see the notes after them."], "barrier_eV": {"r²SCAN": 0.29, "PBEsol": 0.26, "RPBE": 0.24}, "end_over_start_eV": {"r²SCAN": 0.28, "PBEsol": 0.29, "RPBE": 0.26}, "substitution_energy_eV": {"r²SCAN": 0.42, "PBEsol": 0.28, "RPBE": 0.46}, "binding_to_the_vacancy_eV": {"r²SCAN": 0.08, "PBEsol": 0.13, "RPBE": 0.11}, "activation_over_the_host's_own_atom_eV": {"r²SCAN": -0.54, "PBEsol": -0.56, "RPBE": -0.53}, "barrier_of_the_host's_own_atom_eV": {"r²SCAN": 0.74, "PBEsol": 0.69, "RPBE": 0.67}, "vacancy's_formation_energy_with_no_guest_eV": {"r²SCAN": 1.45, "PBEsol": 1.38, "RPBE": 1.3}, "log10_of_the_hop's_rate_per_s": {"100 °C": {"r²SCAN": 9.0, "PBEsol": 9.4, "RPBE": 9.6, "spread": 0.6}, "400 °C": {"r²SCAN": 11.0, "PBEsol": 11.2, "RPBE": 11.3, "spread": 0.3}}, "in_r²SCAN": {"with_no_vacancy": {"distance_from_the_site_Å": 0.2, "neighbours": {"Ru": {"count": 3, "shortest_Å": 2.65, "mean_Å": 2.72}, "Ti": {"count": 7, "shortest_Å": 2.73, "mean_Å": 2.8}}, "charge_e": -0.92, "volume_Å³": 23.3, "moment_μB": 0.0}, "at_the_start": {"neighbours": {"Ru": {"count": 2, "shortest_Å": 2.79, "mean_Å": 2.94}, "Ti": {"count": 8, "shortest_Å": 2.71, "mean_Å": 2.88}}, "charge_e": -1.17, "volume_Å³": 26.8, "moment_μB": 0.0, "atoms_near": "Ti -2.33 -0.73 1.18; Ti 2.72 0.27 0.14; Ti -1.25 2.32 0.76; Ru -0.46 -0.57 -2.70; Ti 0.89 -1.86 1.91; Ti 0.94 1.68 -2.08; Ti 0.68 -2.48 -1.21; Ti -2.43 0.24 -1.62; Ru -1.93 -2.25 -0.83; Ru 1.98 2.70 0.14; Ti -0.59 0.73 3.29; Ru 2.31 -0.78 -2.48"}, "at_the_top": {"neighbours": {"Ru": {"count": 2, "shortest_Å": 2.68, "mean_Å": 2.89}, "Ti": {"count": 9, "shortest_Å": 2.64, "mean_Å": 2.97}}, "charge_e": -1.24, "volume_Å³": 27.5, "moment_μB": 0.0, "cell's_moment_μB": 0.6, "atoms_near": "Ti 2.07 -0.57 -1.54; Ru 1.27 2.01 -1.23; Ti -1.57 0.20 2.18; Ti 0.07 -2.67 0.60; Ti -2.15 1.68 -0.55; Ti 0.10 2.56 1.15; Ti -2.76 -1.31 -0.28; Ru 2.81 0.92 0.96; Ti 1.29 0.19 2.96; Ti 0.01 0.86 -3.24; Ti 2.74 -1.61 1.31"}, "moving_most_across_the_top": "the guest", "at_the_end": {"neighbours": {"Ru": {"count": 2, "shortest_Å": 2.69, "mean_Å": 2.78}, "Ti": {"count": 8, "shortest_Å": 2.63, "mean_Å": 2.9}}, "charge_e": -1.2, "volume_Å³": 27.0, "moment_μB": 0.0, "cell's_moment_μB": 0.6}, "jump_Å": 2.02, "neighbours_left_behind": 5, "other_atoms_that_moved_over_1_Å": [], "band": [[0.0, 0.0], [0.3, 0.05], [0.7, 0.05], [1.0, 0.08], [1.5, 0.23], [1.7, 0.27], [2.0, 0.25]], "moved_with_spin": false, "rise_in_the_cell's_pressure_from_start_to_top_GPa": 0.25, "estimated_change_at_a_relaxed_volume_eV": {"barrier": 0.0}}, "notes_on_the_results": {"doubts": ["The end lies under 0.05 eV below the top, on the band or in the single points, so the guest may fall straight back."]}}, {"hop": 3, "cell": 2, "between_sites_of": "Ru", "barrier_eV": {"r²SCAN": 0.4, "PBEsol": 0.2, "RPBE": 0.27}, "end_over_start_eV": {"r²SCAN": 0.2, "PBEsol": 0.18, "RPBE": 0.17}, "substitution_energy_eV": {"r²SCAN": -0.39, "PBEsol": -0.51, "RPBE": -0.29}, "binding_to_the_vacancy_eV": {"r²SCAN": 0.19, "PBEsol": 0.16, "RPBE": 0.16}, "activation_over_the_host's_own_atom_eV": {"PBEsol": -0.62, "RPBE": -0.54}, "vacancy's_formation_energy_with_no_guest_eV": {"PBEsol": 1.84, "RPBE": 1.68}, "log10_of_the_hop's_rate_per_s": {"100 °C": {"r²SCAN": 7.5, "PBEsol": 10.2, "RPBE": 9.2, "spread": 2.7}, "400 °C": {"r²SCAN": 10.2, "PBEsol": 11.7, "RPBE": 11.1, "spread": 1.5}}, "in_r²SCAN": {"with_no_vacancy": {"distance_from_the_site_Å": 0.3, "neighbours": {"Ru": {"count": 8, "shortest_Å": 2.61, "mean_Å": 2.8}, "Ti": {"count": 5, "shortest_Å": 2.77, "mean_Å": 2.93}}, "charge_e": -0.23, "volume_Å³": 18.9, "moment_μB": 0.0}, "at_the_start": {"neighbours": {"Ru": {"count": 7, "shortest_Å": 2.59, "mean_Å": 2.82}, "Ti": {"count": 4, "shortest_Å": 2.76, "mean_Å": 2.79}}, "charge_e": -0.31, "volume_Å³": 20.6, "moment_μB": 0.0, "cell's_moment_μB": 0.9, "atoms_near": "Ru -2.45 -0.79 0.27; Ru 0.55 1.46 -2.13; Ru -0.49 -2.70 0.12; Ru 2.65 0.71 0.13; Ti 0.81 2.61 0.33; Ti 1.05 0.21 2.57; Ti -1.65 -0.08 -2.26; Ru -1.39 1.10 2.20; Ti 1.91 -2.11 -0.11; Ru 0.65 -1.57 -2.46; Ru -1.24 -1.56 2.52; Ti 2.62 -0.11 -2.36"}, "at_the_top": {"neighbours": {"Ru": {"count": 6, "shortest_Å": 2.57, "mean_Å": 2.87}, "Ti": {"count": 5, "shortest_Å": 2.65, "mean_Å": 2.97}}, "charge_e": -0.37, "volume_Å³": 22.3, "moment_μB": 0.0, "cell's_moment_μB": 0.7, "atoms_near": "Ru -1.92 -1.70 -0.02; Ti 1.62 2.10 -0.07; Ru 1.10 0.72 -2.35; Ru -1.67 0.23 2.11; Ti 1.56 -0.46 2.27; Ti -0.93 -0.93 -2.47; Ru -0.22 -2.12 1.92; Ru 3.15 0.03 -0.15; Ru 0.42 2.35 2.18; Ti -3.26 0.34 -0.40; Ti 2.24 -2.43 -0.33; Ru 0.01 -3.40 -0.42; Ti -1.99 2.62 1.18"}, "moving_most_across_the_top": "the guest", "at_the_end": {"neighbours": {"Ru": {"count": 5, "shortest_Å": 2.63, "mean_Å": 2.81}, "Ti": {"count": 6, "shortest_Å": 2.68, "mean_Å": 2.87}}, "charge_e": null, "moment_μB": 0.0}, "jump_Å": 2.28, "neighbours_left_behind": 6, "other_atoms_that_moved_over_1_Å": [], "band": [[0.0, 0.0], [0.1, 0.13], [0.3, 0.12], [0.6, 0.29], [1.0, 0.41], [1.6, 0.29], [2.0, 0.21], [2.1, 0.14], [2.2, 0.22], [2.3, 0.18]], "band's_warnings": ["neb_end_point"], "moved_with_spin": false, "rise_in_the_cell's_pressure_from_start_to_top_GPa": -0.28, "estimated_change_at_a_relaxed_volume_eV": {"barrier": 0.0}}}, {"hop": 4, "cell": 3, "between_sites_of": "Ti", "barrier_eV": {"r²SCAN": 0.8, "PBEsol": 0.74, "RPBE": 0.65}, "end_over_start_eV": {"r²SCAN": 0.07, "PBEsol": 0.12, "RPBE": 0.06}, "substitution_energy_eV": {"r²SCAN": 0.62, "PBEsol": 0.5, "RPBE": 0.64}, "binding_to_the_vacancy_eV": {"r²SCAN": 0.39, "PBEsol": 0.33, "RPBE": 0.33}, "activation_over_the_host's_own_atom_eV": {"PBEsol": -0.53, "RPBE": -0.6}, "vacancy's_formation_energy_with_no_guest_eV": {"r²SCAN": 2.28, "PBEsol": 2.26, "RPBE": 2.06}, "log10_of_the_hop's_rate_per_s": {"100 °C": {"r²SCAN": 2.1, "PBEsol": 2.9, "RPBE": 4.2, "spread": 2.1}, "400 °C": {"r²SCAN": 7.2, "PBEsol": 7.6, "RPBE": 8.3, "spread": 1.1}}, "in_r²SCAN": {"with_no_vacancy": {"distance_from_the_site_Å": 0.1, "neighbours": {"Ru": {"count": 7, "shortest_Å": 2.61, "mean_Å": 2.73}, "Ti": {"count": 6, "shortest_Å": 2.69, "mean_Å": 3.05}}, "charge_e": -0.18, "volume_Å³": 19.0, "moment_μB": 0.0}, "at_the_start": {"neighbours": {"Ru": {"count": 7, "shortest_Å": 2.6, "mean_Å": 2.75}, "Ti": {"count": 4, "shortest_Å": 2.69, "mean_Å": 2.93}}, "charge_e": -0.23, "volume_Å³": 20.1, "moment_μB": 0.0, "atoms_near": "Ru -0.49 2.33 -1.04; Ru 2.55 -0.69 0.08; Ti -1.93 -1.64 -0.90; Ru -1.88 -0.55 1.85; Ru 1.77 1.93 0.74; Ru 0.54 -2.61 -0.69; Ti 0.88 0.50 2.64; Ru -0.43 -0.18 -2.86; Ru 1.97 1.24 -1.82; Ti -2.70 1.33 0.29; Ti 1.11 -2.21 1.99"}, "at_the_top": {"neighbours": {"Ru": {"count": 6, "shortest_Å": 2.58, "mean_Å": 2.82}, "Ti": {"count": 4, "shortest_Å": 2.76, "mean_Å": 3.05}}, "charge_e": -0.16, "volume_Å³": 21.8, "moment_μB": 0.0, "atoms_near": "Ru 2.22 1.13 -0.65; Ru -2.00 -1.64 0.13; Ti 1.68 -0.88 2.00; Ru -0.19 1.27 -2.44; Ti -2.52 0.49 -1.16; Ru -0.76 0.98 2.57; Ru 1.49 2.09 1.65; Ru -0.51 -1.84 2.39; Ti 1.27 -3.04 0.20; Ru 2.71 -1.43 -1.22; Ti -0.95 -2.28 -2.25; Ru -1.94 2.81 -0.98; Ru 0.64 3.43 -0.77"}, "moving_most_across_the_top": "the guest", "at_the_end": {"neighbours": {"Ru": {"count": 7, "shortest_Å": 2.62, "mean_Å": 2.67}, "Ti": {"count": 4, "shortest_Å": 2.75, "mean_Å": 2.9}}, "charge_e": -0.12, "volume_Å³": 18.6, "moment_μB": 0.0}, "jump_Å": 2.66, "neighbours_left_behind": 6, "other_atoms_that_moved_over_1_Å": [], "band": [[0.0, 0.0], [0.1, 0.08], [0.3, 0.26], [0.7, 0.57], [1.1, 0.74], [1.7, 0.81], [2.2], [2.5, 0.32], [2.6, 0.16], [2.7, 0.08]], "moved_with_spin": false, "rise_in_the_cell's_pressure_from_start_to_top_GPa": 0.33, "estimated_change_at_a_relaxed_volume_eV": {"barrier": 0.01}}}], "run_times": ["r²SCAN relaxations and elastic bands in our DFT code, for a hop into a vacancy, 4 runs (99 atoms): 27 to 46 s each on one H200.", "searches for lower electronic states, and single points in r²SCAN, PBEsol and RPBE, in our DFT code, 6 runs (99 to 100 atoms): 41 to 124 s each on one H200.", "a search for paths on the learned potential PET-MAD-S 1.6, 4 runs (99 atoms): 77 to 756 s each on 4 vCPUs (AMD EPYC).", "r²SCAN relaxations and elastic bands in our DFT code, for a hop into a vacancy, 4 runs (99 atoms): 27 to 38 s each on one H100.", "searches for lower electronic states, and single points in r²SCAN, PBEsol and RPBE, in our DFT code, 9 runs (99 to 100 atoms): 39 to 155 s each on one H100.", "r²SCAN relaxations in our DFT code, of a guest on the host's site, 4 runs (100 atoms): 147 to 245 s each on 8 vCPUs (AMD EPYC 9755).", "r²SCAN relaxation of an element's crystal in our DFT code, 3 runs (2 atoms): 12 to 18 s each on 8 vCPUs (AMD EPYC).", "PBEsol relaxation of an element's crystal in our DFT code, 3 runs (2 atoms): 8 to 12 s each on 8 vCPUs (AMD EPYC).", "RPBE relaxation of an element's crystal in our DFT code, 3 runs (2 atoms): 8 to 16 s each on 8 vCPUs (AMD EPYC)."]}